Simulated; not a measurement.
{"formula": "Cs2ZnGe3Te8", "space_group": "P2_12_12_1", "property": "relaxed structure and ground state", "method": {"name": "PBE", "program": "VASP 6.6.1", "in_general": "The crystal is relaxed with density functional theory in VASP, a plane-wave PAW code, using PBE, a GGA functional, with spin. DFT starts from a learned potential's guess (PET-MAD or PET-OMat) where that lies near the starting structure, and from the starting structure too where the guess goes far. A few collinear magnetic orders are tried wherever a moment survives, and the relaxation keeps the starting symmetry unless such an order lowers it. All this is at 0 K, for perfectly ordered crystals, without zero-point energy, spin–orbit coupling, a Hubbard U or long-range dispersion forces. VASP gives the energies, forces and stresses, and our own optimiser moves the atoms and the cell, with the stress corrected for the finite cutoff.", "caveats": ["Spin–orbit coupling, which is left out, may narrow or close this gap. In our tests on 257 tellurides, pooled over methods from PBE and r²SCAN to hybrids and G₀W₀, it took 0.2 eV off the gap in the median, and up to 0.6."]}, "structure": {"cell": {"a": 8.315, "b": 14.109, "c": 19.006}, "sites": [["Cs", "4a", 0.2473, 0.1159, 0.4487], ["Cs", "4a", 0.2521, 0.8009, 0.3516], ["Zn", "4a", 0.013, 0.0052, 0.1525], ["Ge", "4a", 0.0024, 0.5115, 0.8468], ["Ge", "4a", 0.2374, 0.5604, 0.5228], ["Ge", "4a", 0.236, 0.5632, 0.1779], ["Te", "4a", 0.0075, 0.8939, 0.5433], ["Te", "4a", 0.0103, 0.8909, 0.7611], ["Te", "4a", 0.0216, 0.1253, 0.2627], ["Te", "4a", 0.0261, 0.1154, 0.037], ["Te", "4a", 0.2411, 0.3743, 0.5462], ["Te", "4a", 0.2378, 0.3846, 0.3421], ["Te", "4a", 0.2458, 0.1237, 0.6544], ["Te", "4a", 0.2383, 0.3777, 0.1551]], "relaxed_in": "PBE", "starting_structure": "a measured one from the Crystallography Open Database", "before_relaxation": {"space_group": "P2_12_12_1", "cell": {"a": 8.134, "b": 13.114, "c": 18.826}, "sites": [["Cs", "4a", 0.2474, 0.1158, 0.4498], ["Cs", "4a", 0.2467, 0.8198, 0.3487], ["Zn", "4a", 0.0118, 0.0002, 0.1543], ["Ge", "4a", 0.004, 0.5141, 0.847], ["Ge", "4a", 0.2366, 0.57, 0.517], ["Ge", "4a", 0.2428, 0.5558, 0.1761], ["Te", "4a", 0.0087, 0.8841, 0.5472], ["Te", "4a", 0.0134, 0.8905, 0.7621], ["Te", "4a", 0.0201, 0.1203, 0.268], ["Te", "4a", 0.0296, 0.1245, 0.0426], ["Te", "4a", 0.2394, 0.3754, 0.5457], ["Te", "4a", 0.2402, 0.3736, 0.3427], ["Te", "4a", 0.2434, 0.1342, 0.6518], ["Te", "4a", 0.2457, 0.3614, 0.1473]]}}, "values": {"volume_Å3_per_atom": 39.81, "density_g_per_cm3": 4.68, "formation_energy_eV_per_atom": -0.415, "band_gap_eV": 0.49, "least_direct_gap_eV": 0.49, "magnetic_order": "none"}, "measured": ["Measured at an unlisted temperature: a = 8.134 Å, b = 13.114 Å and c = 18.826 Å (Morris et al., Chemistry of Materials, 2013; COD 4001808). The relaxed volume is 11.0% larger. In the measured cell, the relaxed fractional coordinates put every atom within 0.27 Å of its measured place. One Cs atom's nearest Cs in the measured crystal lies at 4.32 Å, and in the relaxed one those two lie 4.81 Å apart. Either the calculation or the measurement may be at fault, since published coordinates are often much less sure than the cell."], "notes_on_the_results": {"notes": ["Relaxed Cs₂ZnGe₃Te₈: space group P2_12_12_1, 56 atoms in the primitive cell, 39.81 Å³ per atom, 4.68 g/cm³", "Neighbours: Cs1 and Cs2 have 9 Te at 3.90 to 4.38 Å [more Te from 5.08 Å]. Zn has 4 Te (3 at 2.69 and 1 at 2.71 Å) [ZnTe₄ tetrahedron, angles 99 to 115°]. Ge1, Ge2 and Ge3 have 4 Te at 2.57 to 2.67 Å [GeTe₄ tetrahedron, angles 99 to 116°]. Te1 and Te5 have 2 Ge at 2.65 to 2.67 Å (80 to 101° apart) and 3 Cs at 4.01 to 4.37 Å. Te2 and Te8 have 2 Ge at 2.64 to 2.67 Å (80 to 98° apart) and 2 Cs at 4.07 to 4.38 Å. Te3 and Te7 have 1 Ge at 2.57 to 2.60 Å, 1 Zn at 2.69 to 2.71 Å (Ge–Te–Zn 96 to 100°) and 2 Cs at 3.90 to 4.01 Å. Te4 has 1 Ge at 2.59 Å, 1 Zn at 2.69 Å (Ge–Te–Zn 99°) and 3 Cs (1 at 4.09, 1 at 4.12 and 1 at 4.15 Å). Te6 has 1 Ge at 2.61 Å, 1 Zn at 2.69 Å (Ge–Te–Zn 107°) and 1 Cs at 4.30 Å. The shortest Ge–Ge distance is 3.43 Å and Zn–Ge 3.92 Å.", "Formation energy: −0.415 eV per atom, from bcc Cs (space group Im-3m), hcp Zn (space group P6_3/mmc), Ge (space group Fd-3m) and trigonal Te (space group P3_121).", "Magnetism: no moments survive from a start with parallel spins.", "Band gap (PBE): 0.49 eV, direct, at a point near k = (0, 0.12, 0). Spin–orbit coupling, which is left out, may narrow or close this gap. In our tests on 257 tellurides, pooled over methods from PBE and r²SCAN to hybrids and G₀W₀, it took 0.2 eV off the gap in the median, and up to 0.6. Here k is in the reciprocal axes of the conventional cell."]}, "run_times": {"this_calculation": ["The learned potential PET-MAD, first guess at the structure, which DFT may not use (56 atoms): 23 s on 4 vCPUs (AMD EPYC).", "VASP, PBE single point, 2 runs (56 atoms): 11 min (4 k-points, spin-polarised, light settings) and 36 min (16 k-points) on 32 vCPUs.", "The learned potential PET-OMat, finite-difference Hessian to precondition DFT's relaxation, 2 runs (56 atoms): 24 to 29 s each on 4 vCPUs (AMD EPYC).", "VASP, PBE relaxation, 2 runs (56 atoms): 38 min (12 k-points, 3 steps) and 70 min (6 k-points, 10 steps) on 32 vCPUs.", "VASP, PBE single point with band energies (56 atoms, 12 k-points, bands at 50 k-points): 76 min on 32 vCPUs (AMD EPYC).", "Together these used 123 vCPU-hours."]}}